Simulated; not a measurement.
{"formula": "KSnO(AsO4)", "space_group": "Pna2_1", "property": "Mössbauer parameters", "of": {"nucleus": "119Sn"}, "method": {"name": "r²SCAN", "program": "dft", "known_error": "In our tests its isomer shifts missed 27 measured ones by 0.12 mm/s on average, and its splittings were typically a quarter off, and too large for tin(II)."}, "notes": ["The parameters are for atoms at rest. Velocities are for the γ ray of 23.87 keV. The splitting has the sign of eQVzz, for the excited level's tabulated quadrupole moment Q of −132 mb (Stone, IAEA, INDC(NDS)-0833, 2021). A site's number counts its element's sites in the structure's order.", "The isomer shift is against CaSnO₃ or SnO₂, from the density at the nucleus by a straight line that is fitted to the measured shifts of 27 sites. How well it ranks similar crystals hasn't been tested.", "Spin–orbit coupling is left out, which can move the gradients at and beside Sn. In our tests it moved some heavy elements' by next to nothing, and Bi's in Bi₂Se₃ by over half.", "The remaining notes are on the crystal's structure and ground state.", "The gap in r²SCAN is typically 20 to 30% too narrow, by our tests."], "structure": {"cell": {"a": 13.475, "b": 6.71, "c": 11.004}, "sites": [["K", "4a", 0.1125, 0.1908, 0], ["K", "4a", 0.1306, 0.7749, 0.2615], ["Sn", "4a", 0.125, 0.5003, 0.5576], ["Sn", "4a", 0.2504, 0.2544, 0.3067], ["As", "4a", 0.0018, 0.6663, 0.8085], ["As", "4a", 0.1777, 0.0028, 0.5552], ["O", "4a", 0.0099, 0.4934, 0.4266], ["O", "4a", 0.0096, 0.5207, 0.683], ["O", "4a", 0.0974, 0.1837, 0.2874], ["O", "4a", 0.101, 0.8087, 0.5283], ["O", "4a", 0.099, 0.8203, 0.8295], ["O", "4a", 0.1023, 0.1969, 0.5824], ["O", "4a", 0.2227, 0.4748, 0.4223], ["O", "4a", 0.2309, 0.5446, 0.6803], ["O", "4a", 0.2413, 0.4691, 0.1702], ["O", "4a", 0.2466, 0.5253, 0.9333]], "relaxed_in": "r²SCAN", "starting_structure": "a calculated one from the Materials Project"}, "values": {"sites": {"Sn1": {"isomer_shift_mm_per_s": 0.03, "quadrupole_splitting_mm_per_s": -0.92, "Vzz_1e21_V_per_m2": 10.3, "asymmetry": 0.71, "Vzz_axis": "towards a neighbouring O"}, "Sn2": {"isomer_shift_mm_per_s": 0.07, "quadrupole_splitting_mm_per_s": 1.48, "Vzz_1e21_V_per_m2": -17.6, "asymmetry": 0.28, "Vzz_axis": "towards a neighbouring O"}}, "mean_isomer_shift_mm_per_s": 0.05}, "ground_state": {"method": "r²SCAN", "program": "dft", "energy_above_hull_meV_per_atom": 0, "magnetic_order": "none"}, "notes_on_the_results": {"notes": ["By Löwdin's projections, Sn1's valence shell holds 0.80 s and 1.45 p electrons, of which the p orbital along the axis of Vzz holds 0.48 electrons, and the two across it 0.49 each on average; Sn2's valence shell holds 0.81 s and 1.45 p electrons, of which the p orbital along the axis of Vzz holds 0.49 electrons, and the two across it 0.48 each on average. These counts move charge from anions to cations, so they compare only between sites with like neighbours, and to about 0.03 electron. In our tests an imbalance of under 0.2 electron followed the gradient poorly. In a few test crystals an s electron was worth about +3.6 mm/s of shift, and a p electron −0.4."]}, "run_times": {"this_property": ["r²SCAN single point with electric field gradients (64 atoms, 54 k-points): 36 s on 16 vCPUs (AMD EPYC).", "r²SCAN single point (64 atoms, 54 k-points): 56 s on 16 vCPUs (AMD EPYC).", "Together these used 25 vCPU-minutes."]}}